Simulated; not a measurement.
{"formula": "Ni14ZnSn", "space_group": "P4/mmm", "property": "plasma frequency and Fermi velocity", "method": {"name": "r²SCAN", "program": "The DFT code and BoltzTraP2 26.3.1", "known_error": "In our tests on 28 metals, its plasma frequencies missed the measured ones by 13% in the median and were mostly too high, most of all in the magnets Fe and FeSn, at 1.7 and 2.6 times the measured."}, "notes": ["BoltzTraP2 interpolated the bands from 1810 irreducible k-points. The sums over the Fermi surface are at 300 K, without spin–orbit coupling. The plasma frequency is Drude's, unscreened. All electrons are taken to have one mean free path λ, which isn't calculated. Correlations that make electrons heavier are left out.", "These are the figures of the magnetic order that is given, and can change much with that order.", "The remaining notes are on the crystal's structure and ground state.", "r²SCAN can give a metal moments that are too large, or that the real one lacks, and can choose the wrong order."], "structure": {"cell": {"a": 5.029, "c": 7.09}, "sites": [["Ni", "1a", 0, 0, 0], ["Ni", "1c", 0.5, 0.5, 0], ["Ni", "2e", 0, 0.5, 0.5], ["Ni", "2f", 0, 0.5, 0], ["Ni", "8r", 0.246, 0.246, 0.2375], ["Zn", "1b", 0, 0, 0.5], ["Sn", "1d", 0.5, 0.5, 0.5]], "relaxed_in": "r²SCAN", "starting_structure": "a calculated one from the Alexandria database"}, "values": {"plasma_frequency_eV": 4.4, "rms_fermi_velocity_1e5_m_per_s": 2.82, "resistivity_times_mean_free_path_1e-16_ohm_m2": 10.3, "lowest_plasma_frequency_eV": 3.95, "highest_plasma_frequency_eV": 4.61, "resistivity_times_mean_free_path_along_best_axis_1e-16_ohm_m2": 9.6, "resistivity_times_mean_free_path_along_worst_axis_1e-16_ohm_m2": 12.2, "spin_polarisation_of_current_percent": 55}, "ground_state": {"method": "r²SCAN", "program": "dft", "energy_above_hull_meV_per_atom": 36, "magnetic_order": "ferromagnetic"}, "notes_on_the_results": {"notes": ["The plasma frequency is 4.61 eV in the ab plane and 3.95 along c, with a root mean square of 4.40.", "The resistivity times λ is 9.60 × 10⁻¹⁶ Ω m² in the ab plane and 12.2 along c, with a harmonic mean of 10.3.", "The mean plasma frequency is 3.87 eV for the majority spin and 2.09 eV for the minority spin, which add in squares. In these sums the two spins have 0.15 and 0.89 states per eV and atom, with root-mean-square velocities of 6.44 and 1.46 × 10⁵ m/s. With one relaxation time, the current's spin polarisation is 55%, in favour of the majority spin."]}, "run_times": {"this_property": ["r²SCAN single point with band energies, 21 runs (16 atoms, 1,176 k-points, spin-polarised): from 33 s (bands at 50 k-points) to 4.5 min (bands at 259 k-points) on 16 vCPUs, summing to 25 min.", "BoltzTraP2, band interpolation and Boltzmann transport, 5 runs (16 atoms, 27 bands): from 15 s (50 irreducible k-points) to 52 s (1,810 irreducible k-points) on 4 vCPUs (AMD EPYC), summing to 2.1 min.", "Together these used 6.7 vCPU-hours."]}}